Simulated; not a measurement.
{"formula": "BaScAu", "space_group": "P4/nmm", "property": "plasma frequency and Fermi velocity", "method": {"name": "r²SCAN", "program": "The DFT code and BoltzTraP2 26.3.1", "known_error": "In our tests on 28 metals, its plasma frequencies missed the measured ones by 13% in the median and were mostly too high, most of all in the magnets Fe and FeSn, at 1.7 and 2.6 times the measured."}, "notes": ["BoltzTraP2 interpolated the bands from 385 irreducible k-points. The sums over the Fermi surface are at 300 K, without spin–orbit coupling. The plasma frequency is Drude's, unscreened. All electrons are taken to have one mean free path λ, which isn't calculated. Correlations that make electrons heavier are left out.", "These are the figures of the magnetic order that is given, and can change much with that order."], "caution": "The crystal's structure or ground state is in some doubt; see the notes after the results.", "structure": {"origin_choice": 2, "cell": {"a": 4.889, "c": 7.585}, "sites": [["Ba", "2c", 0.25, 0.25, 0.3723], ["Sc", "2a", 0.75, 0.25, 0], ["Au", "2c", 0.25, 0.25, 0.8204]], "relaxed_in": "r²SCAN", "starting_structure": "a calculated one from the Alexandria database"}, "values": {"plasma_frequency_eV": 2.01, "rms_fermi_velocity_1e5_m_per_s": 1.97, "resistivity_times_mean_free_path_1e-16_ohm_m2": 26.4, "lowest_plasma_frequency_eV": 1.7, "highest_plasma_frequency_eV": 2.15, "resistivity_times_mean_free_path_along_best_axis_1e-16_ohm_m2": 23.5, "resistivity_times_mean_free_path_along_worst_axis_1e-16_ohm_m2": 35.0}, "ground_state": {"method": "r²SCAN", "program": "dft", "energy_above_hull_meV_per_atom": 85, "magnetic_order": "antiferromagnetic"}, "notes_on_the_results": {"notes": ["The plasma frequency is 2.15 eV in the ab plane and 1.70 along c, with a root mean square of 2.01. On their own k-mesh, these sums have 1.20 states per eV and atom at the Fermi level.", "The resistivity times λ is 23.5 × 10⁻¹⁶ Ω m² in the ab plane and 35.0 along c, with a harmonic mean of 26.4.", "The remaining notes are on the crystal's structure and ground state.", "DFT often gives a metal weak moments that the real one lacks, so this one's may not be real."]}, "run_times": {"this_property": ["r²SCAN single point with band energies, 7 runs (12 atoms, 256 k-points, spin-polarised): from 28 s (bands at 30 k-points) to 97 s (bands at 320 k-points) on 16 vCPUs, summing to 6.6 min.", "BoltzTraP2, band interpolation and Boltzmann transport, 4 runs (12 atoms, 18 bands): from 4 s (30 irreducible k-points) to 5 s (385 irreducible k-points) on 4 vCPUs (Intel Xeon), summing to 17 s.", "Together these used 1.8 vCPU-hours."]}}